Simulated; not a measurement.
{"step": "Si–Si + HF → Si–F + H–Si", "site": "one of the stack's own Si–Si bonds", "place": "0.1 Å into the amorphous Si₄O₅N₂ from interface 2, Si(001) under Si₄O₅N₂", "stack": "Si₄O₅N₂ on Si(001)", "series": ["the reactions of one bond (at Si6–Si156, one of the stack's own Si–Si bonds) in a stack of Si₄O₅N₂ on Si(001), by the reagent"], "model": "The clean cell has 236 atoms and is 11.5 × 11.5 Å in the plane. It repeats 18 Å of Si and 11 Å of amorphous Si₄O₅N₂, with no vacuum. In the plane the Si has r²SCAN's lattice constant (a = 5.444 Å). The film is one small, fully bonded network of about 2.4 g/cm³, which stands in for the glass. The channel's atoms with one, two and three bonds to O or N number 4, 4 and 1 at interface 1, and 4, 5 and 3 at interface 2. The cell is one of 48 networks that were annealed by switching bonds under a model of springs, with six H atoms on chosen sorts of site. The learned potential PET-MAD relaxed the lowest, and r²SCAN chose among eight for a low energy, a clean gap, a small field in the channel and a usual density. The cell was aged until 47 anneals and pushes with PET-MAD proposed nothing that r²SCAN put 0.01 eV lower. r²SCAN then relaxed its atoms and its period. A real interface has many local structures, and this is only one.", "method": "Plane-wave PAW DFT in our DFT code, with waves that fade out about a cutoff of 510 eV and end at 561, the one k-point (¼, ¼, ¼) and 0.01 eV of Gaussian smearing. A model of springs sketched routes for this step, with its possible partners and the sides from which they meet. PET-MAD and another learned potential followed those, and proposed 5 routes. The meta-GGA r²SCAN took a single point at each one's top, and relaxed the ends of each, with all atoms free in a fixed lattice. It ran a climbing-image nudged elastic band of five inner images on 2 of them, and the one with about the lowest top is given, with a preference for the named bonds and for low ends. The screened hybrid HSE06 then relaxed that route's ends and band again. The values in the double range-separated hybrid HISS are single points on HSE06's structures. The values in r²SCAN+rVV10 and the GGA RPBE are single points on r²SCAN's structures. The periodic images of each stage's fitted dipole are removed by this study's own model of layered dielectrics. Every functional's start, top and end were solved with a search for lower electronic states. This is one step at one site of one model, and another mechanism can be lower. The energies have no vibrations, tunnelling or temperature.", "known_errors": "Against 10 measured activation energies of H₂'s reaction with dangling bonds and of the H's loss, with zero-point terms, HSE06 was 0.35 eV off on average (16% of their size). That missed our marks, but beat predicting no change between like cases. The others' mean misses were: HISS 0.36 eV (17%), r²SCAN 0.39 eV (18%). At the Si and Ge of a channel, its barriers counted from H₂ in the gas were on average 0.33 eV too low (21%), and its energies to free an H atom 0.48 eV too high (18%). Some of the measured barriers count from H₂ dissolved in the oxide, which could move that first error by 0.1 eV (6%) either way. Those are all in Si, SiGe, SiC or SiO₂, and no other material's, passivant's or step's energy was checked. In 162 cases drawn at random, a wider search from another seed found a top over 0.1 eV lower in r²SCAN for 11, by up to 1.05 eV (65% of its barrier). In 124 cases, VASP's r²SCAN barrier on the same structures differed by 0.01 eV on average (0.9%).", "notes": ["In r²SCAN another route's start, with the reactants placed otherwise, lies 0.37 eV under this one's, so the barrier from there is that much higher."], "conventions": "The reaction energy is the end's less the start's. Each is this route's own local minimum, with the reactants or the products side by side, and their lowest form can lie well under it. Atoms keep their numbers in the clean stack, but for added ones and the site's own H, which follow those, and z runs across the layers. Each near atom is given in one periodic image, so a bond may cross the cell's edge. An IAO charge is an atom's charge in our DFT code's intrinsic atomic orbitals.", "bonds_in_HSE06": {"broken": ["Si6–Si156", "F237–H238"], "formed": ["Si6–H238", "Si156–F237"]}, "barrier_eV": {"HSE06": 1.56, "HISS": 1.66, "r²SCAN": 1.41, "r²SCAN+rVV10": 1.41, "RPBE": 1.33}, "reverse_barrier_eV": {"HSE06": 1.13, "HISS": 1.3, "r²SCAN": 1.04, "r²SCAN+rVV10": 1.03, "RPBE": 0.75}, "reaction_energy_eV": {"HSE06": 0.43, "HISS": 0.36, "r²SCAN": 0.37, "r²SCAN+rVV10": 0.38, "RPBE": 0.58}, "eV over the neutral site alone and HF in the gas": {"start": {"HSE06": 0.33, "HISS": 0.32, "r²SCAN": 0.13, "r²SCAN+rVV10": -0.04, "RPBE": 0.68}, "top": {"HSE06": 1.89, "HISS": 1.98, "r²SCAN": 1.54, "r²SCAN+rVV10": 1.37, "RPBE": 2.01}, "end": {"HSE06": 0.77, "HISS": 0.68, "r²SCAN": 0.5, "r²SCAN+rVV10": 0.35, "RPBE": 1.26}}, "agreement_of_the_functionals": {"spread_of_the_barrier": "0.33 eV, or 21% of HSE06's barrier", "all_give_the_reaction_energy_one_sign": true}, "paths": {"HSE06": {"distance_along_it_angstrom": [0.0, 1.14, 2.48, 3.77, 4.91, 6.65, 8.68], "uncorrected_energy_eV": [0.0, 0.49, 1.56, 1.12, 1.15, 0.92, 0.43], "lengths_angstrom": {"Si6–Si156": [2.27, 2.3, 2.53, 2.81, 2.96, 2.81, 3.01], "Si6–H238": [3.53, 2.65, 1.71, 1.59, 1.58, 1.5, 1.46], "Si156–F237": [3.47, 3.17, 2.58, 3.34, 3.27, 1.75, 1.63], "F237–H238": [0.95, 0.93, 1.4, 2.49, 2.52, 2.19, 2.3]}}, "r²SCAN": {"distance_along_it_angstrom": [0.0, 0.1, 2.28, 3.42, 4.94, 6.81, 8.54], "uncorrected_energy_eV": [0.0, 0.0, 1.41, 1.05, 1.02, 0.58, 0.37], "lengths_angstrom": {"Si6–Si156": [2.27, 2.27, 2.52, 2.82, 2.98, 2.92, 3.02], "Si6–H238": [3.53, 3.49, 1.72, 1.59, 1.58, 1.49, 1.46], "Si156–F237": [3.5, 3.46, 2.6, 3.28, 3.19, 1.67, 1.63], "F237–H238": [0.96, 0.96, 1.41, 2.48, 2.79, 2.18, 2.3]}}}, "hydrogen's_vibrations_in_r²SCAN": {"moving_atoms_with_all_others_held": ["H238"], "harmonic_modes_per_cm": {"start": [737, 896, 3170], "top": ["797i", 995, 1426], "end": [737, 1016, 2325]}, "zero_point_energy_to_add_eV": {"barrier": {"H": -0.148, "D": -0.104}, "reverse_barrier": {"H": -0.103, "D": -0.073}, "reaction_energy": {"H": -0.045, "D": -0.032}}}, "rates": {"about": "Estimates as (kT/h) exp(−barrier/kT), with any zero-point term above, and with no entropy or tunnelling. They are for atoms that already lie as at that end, so the supply of a reactant isn't in them. A barrier under 0.15 eV has none, nor has a path with no top between its ends, or an end that is held or that lies over a dip. The isotope ratio is from the harmonic partition functions of the modes above. An error of 0.1 eV is a factor of 18 at 125 °C, and of 6 at 400 °C.", "forward at 125 °C": {"log10_per_second": {"HSE06": -5.0, "HISS": -6.2, "r²SCAN": -3.1, "r²SCAN+rVV10": -3.1, "RPBE": -2.0}, "spread_in_decades": 4.2, "rate_over_that_with_D_for_every_moving_H": 3.8}, "forward at 400 °C": {"log10_per_second": {"HSE06": 2.6, "HISS": 1.8, "r²SCAN": 3.7, "r²SCAN+rVV10": 3.7, "RPBE": 4.3}, "spread_in_decades": 2.5, "rate_over_that_with_D_for_every_moving_H": 2.4}, "reverse at 125 °C": {"log10_per_second": {"HSE06": -0.1, "HISS": -2.2, "r²SCAN": 1.1, "r²SCAN+rVV10": 1.2, "RPBE": 4.7}, "spread_in_decades": 6.9, "rate_over_that_with_D_for_every_moving_H": 2.6}, "reverse at 400 °C": {"log10_per_second": {"HSE06": 5.5, "HISS": 4.2, "r²SCAN": 6.1, "r²SCAN+rVV10": 6.2, "RPBE": 8.3}, "spread_in_decades": 4.1, "rate_over_that_with_D_for_every_moving_H": 1.9}}, "electrons_in_HSE06": {"gap of Si, eV": 1.13, "start": {"iao_charges": {"F237": -0.48, "H238": 0.44, "Si6": 0.31, "Si156": 1.36}}, "top": {"iao_charges": {"F237": -0.64, "H238": 0.13, "Si6": 0.47, "Si156": 1.51}}, "end": {"iao_charges": {"F237": -0.54, "H238": -0.12, "Si6": 0.56, "Si156": 1.76}}}, "ends_in_HSE06": {"start": [{"atom": "F237", "bonds_angstrom": {"H238": 0.952}}, {"atom": "H238", "bonds_angstrom": {"F237": 0.952}}, {"atom": "Si6", "bonds_angstrom": {"N142": 1.765, "Si156": 2.265, "Si15": 2.269, "Si14": 2.315}, "bond_angles_degrees": [94.7, 106.8, 109.5, 110.8, 111.5, 122.2]}, {"atom": "Si156", "bonds_angstrom": {"O193": 1.609, "O220": 1.671, "N130": 1.751, "Si6": 2.265}, "bond_angles_degrees": [99.7, 105.0, 106.0, 111.7, 115.0, 119.8]}], "end": [{"atom": "F237", "bonds_angstrom": {"Si156": 1.626}}, {"atom": "H238", "bonds_angstrom": {"Si6": 1.463}}, {"atom": "Si6", "bonds_angstrom": {"H238": 1.463, "N142": 1.762, "Si14": 2.264, "Si15": 2.286}, "bond_angles_degrees": [82.7, 105.7, 111.2, 111.7, 117.3, 120.9]}, {"atom": "Si156", "bonds_angstrom": {"O193": 1.602, "O220": 1.613, "F237": 1.626, "N130": 1.722}, "bond_angles_degrees": [91.2, 98.4, 105.2, 118.6, 118.8, 121.2]}]}, "near_atoms_in_HSE06_angstrom": {"start": {"H238": [1.11, -1.39, -0.47], "F237": [1.23, -1.98, 0.26], "Si6": [-1.26, 1.01, 0.58], "Si156": [0.17, 0.99, -1.18], "O220": [0.57, -0.53, -1.75], "Si15": [-0.96, -0.83, 1.88], "O193": [1.55, 1.6, -0.64], "N142": [-2.7, 1.23, -0.41], "Si5": [-1.5, -2.58, 0.34], "N137": [-0.87, -2.77, -1.31], "N130": [-0.78, 1.89, -2.35], "Si177": [0.0, -1.88, -2.52], "Si7": [2.89, 1.54, 0.32], "Si27": [1.16, -0.54, 3.0], "Si18": [3.18, -0.49, 1.58], "Si14": [-0.96, 2.96, 1.78], "Si181": [-2.49, 1.52, -2.13], "O121": [-1.28, 3.75, 0.34], "O230": [-3.14, -2.52, 0.06], "O216": [-2.85, 0.19, -3.01], "O198": [-0.96, -1.45, -3.76], "O226": [3.4, -2.27, -1.33], "N127": [1.37, -2.77, -3.1], "Si1": [-4.24, 1.28, 0.39], "Si25": [-2.73, -0.54, 3.37], "Si153": [-0.14, 3.37, -2.97], "Si9": [3.89, -2.4, 0.23], "O221": [0.42, 4.24, -1.71]}, "top, those over 0.1 Å from the start": {"H238": [0.0, 0.0, 0.0], "F237": [1.02, -0.94, 0.2], "Si156": [0.29, 0.97, -1.38], "O220": [0.57, -0.35, -2.24], "O193": [1.55, 1.7, -0.71], "N130": [-0.8, 1.98, -2.27], "Si18": [3.04, -0.51, 1.53], "O198": [-1.02, -1.61, -3.83]}, "end, those over 0.1 Å from the start": {"H238": [-0.2, 1.75, 0.09], "F237": [-0.79, -0.22, -0.93], "Si6": [-1.39, 1.25, 0.79], "Si156": [0.31, 0.74, -1.64], "O220": [0.88, -0.5, -2.51], "O193": [1.56, 1.24, -0.77], "N142": [-2.71, 1.38, -0.37], "Si5": [-1.44, -2.5, 0.28], "N137": [-0.71, -2.76, -1.34], "Si177": [0.1, -1.93, -2.7], "Si7": [2.84, 1.44, 0.25], "Si14": [-1.13, 3.15, 1.99], "O121": [-1.33, 3.82, 0.46], "O230": [-3.1, -2.44, 0.01], "O198": [-1.02, -1.63, -3.84], "O226": [3.31, -2.34, -1.32], "N127": [1.43, -2.88, -3.24]}}, "other_routes_in_r²SCAN": ["Its top lies 0.47 eV over the given one's."], "run_times": ["r²SCAN relaxation in our DFT code (236 atoms): 60 s on 16 vCPUs (AMD EPYC).", "r²SCAN single point with a search for lower states in our DFT code (236 atoms): 93 s on 16 vCPUs (AMD EPYC).", "sketches of the reaction's routes from a model of springs: 5 s on 2 vCPUs (AMD EPYC).", "searches for saddles and their ends with a learned potential, and not DFT (238 atoms): 41 s on one shared H100.", "r²SCAN single point in our DFT code, 5 runs (238 atoms): 34 to 125 s each on 16 vCPUs (AMD EPYC, AMD EPYC 9755, Intel Xeon).", "r²SCAN relaxation of a reaction's end in our DFT code, 10 runs (238 atoms): 64 to 416 s each on 16 vCPUs (AMD EPYC, Intel Xeon).", "search of the reaction's routes with the learned potential PET-MAD (238 atoms): 1,085 s on 16 vCPUs (AMD EPYC).", "r²SCAN elastic band in our DFT code, 2 runs (238 atoms): 1,609 to 1,746 s each on 16 vCPUs (Intel Xeon).", "r²SCAN single point with a search for lower states in our DFT code, 3 runs (238 atoms): 11 to 12 s each on one H100.", "HSE06 relaxation in our DFT code (236 atoms): 245 s on 16 vCPUs (AMD EPYC).", "HSE06 single point with a search for lower states in our DFT code (236 atoms): 29 s on one H200.", "HSE06 relaxation of a reaction's end in our DFT code, 2 runs (238 atoms): 16 to 28 s each on one H100.", "HSE06 elastic band in our DFT code (238 atoms): 111 s on one H100.", "HSE06 single point with a search for lower states in our DFT code, 3 runs (238 atoms): 30 to 31 s each on one H100.", "HISS single point with a search for lower states in our DFT code, 3 runs (238 atoms): 53 to 71 s each on one H100.", "HISS single point with a search for lower states in our DFT code (236 atoms): 48 s on one H200.", "RPBE single point with a search for lower states in our DFT code, 3 runs (238 atoms): 10 to 11 s each on one H100.", "RPBE single point with a search for lower states in our DFT code (236 atoms): 75 s on 16 vCPUs (AMD EPYC).", "r²SCAN+rVV10 single point with a search for lower states in our DFT code, 3 runs (238 atoms): 11 to 12 s each on one H100.", "r²SCAN+rVV10 single point with a search for lower states in our DFT code (236 atoms): 316 s on 16 vCPUs (Intel Xeon).", "r²SCAN displacements of hydrogen in our DFT code, 3 runs (238 atoms): 126 to 644 s each on 16 vCPUs (AMD EPYC, Intel Xeon)."]}